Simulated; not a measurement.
{"formula": "Ni9GaSi2", "space_group": "P4/mmm", "property": "magnetocrystalline anisotropy and orbital moments", "method": {"name": "r²SCAN with spin–orbit coupling, in the projected form, by second variation, summed by tetrahedra, without the spins' canting", "program": "dft", "known_error": "On 20 ferromagnetic metals in our tests, given their measured structures and orders, it had the measured easy direction for 16 and the anisotropy constant within a factor of two for 10, but another order can reverse its sign. r²SCAN has no unique form for spins that can tilt. On 60 random magnets with small cells, in the DFT code but with smearing, older PAW data and coarser k-meshes, the spin–orbit part in its multicollinear form, which we trust less, differed from the projected form's by a median of 21%, and had the other sign for 6."}, "notes": ["The anisotropy is for 0 K, and includes the dipolar energy. We haven't tested the orbital moments against measurements.", "An element's sites are numbered as they come in the structure."], "caution": "Some of these results are doubtful; see the notes after them.", "values": {"anisotropy_constant_MJ_per_m3": 0.045, "anisotropy_energy_meV_per_magnetic_atom": 0.004, "easy_axis": "c", "direction_is_clear_of_the_k_point_error": false, "spin_magnetisation_T": 0.13, "orbital_moments_μB": {"spins along c": {"Ni1": 0.01, "Ni2": 0.013, "Ni3": 0.005, "Ni4": 0.016}, "spins along a": {"Ni1": 0.024, "Ni2": 0.008, "Ni3": 0.012, "Ni4": 0.012}}}, "structure": {"cell": {"a": 3.49, "c": 10.467}, "sites": [["Ni", "1a", 0, 0, 0], ["Ni", "2e", 0, 0.5, 0.5], ["Ni", "2g", 0, 0, 0.3367], ["Ni", "4i", 0, 0.5, 0.1731], ["Ga", "1c", 0.5, 0.5, 0], ["Si", "2h", 0.5, 0.5, 0.3336]], "relaxed_in": "r²SCAN", "starting_structure": "a calculated one from the Alexandria database"}, "ground_state": {"method": "r²SCAN", "program": "dft", "energy_above_hull_meV_per_atom": 0, "magnetic_order": "ferromagnetic"}, "notes_on_the_results": {"notes": ["Spin–orbit coupling is added to the collinear state by second variation. In r²SCAN the spin moments within atomic spheres are Ni1 0.26, Ni2 0.16, Ni3 0.18, Ni4 0.22 μB.", "The easy axis comes out as c. Spins at right angles to it, along a, cost 0.0040 meV per magnetic atom more, so K = 0.045 MJ/m³, to within about 0.027 from the k-points and how they are summed. K is too near its error, so which direction is easier isn't settled.", "In meV per magnetic atom, the energy along a less that along c is made of −0.0008 from spin–orbit coupling in second variation with smearing, +0.0048 from removing the smearing and +0.0000 from the dipolar fields between the atoms (without a sample's shape). Half the change in each element's spin–orbit energy is Ni −0.0006, Ga +0.0000, Si +0.0000. That splits what two elements cause together equally between them, and would add up to the first part if second order were exact. The shares leave out what removing the smearing adds, so they are at best a rough guide to which element causes the anisotropy.", "Orbital moments are means over a site's atoms, projected on orthogonalised (Löwdin) atomic orbitals, in second variation, and positive where parallel to the atom's spin.", "The anisotropy field 2|K|/M would be 0.84 T and the hardness 1.77, but no field, magnetic hardness or energy product is given as a value, since K's sign isn't settled.", "The dipolar part is summed over the spin density of the run without spin–orbit coupling. It leaves out each atom's field on itself, taking an atom to be all the points that lie nearest to it.", "In its projected form, r²SCAN sees the spin density only along the direction that is being tested, so a tilt of the spins away from that direction has no exchange field. Symmetry lets the spins cant when they lie along some of these directions. The projected form leaves out the energy of that canting, which can exceed the whole anisotropy, and reverse its sign.", "The finest k-mesh has 2,304 points. The directions' energies are summed on it by tetrahedra, which have no smearing but converge more slowly with the k-mesh. The density, the spin and orbital moments and the elements' shares have a Gaussian smearing of 0.1 eV. The PAW data and the cutoff, of 528 eV, are the defaults of the DFT code.", "The remaining notes are on the crystal's structure and ground state.", "DFT often gives a metal weak moments that the real one lacks, so this one's may not be real."]}, "run_times": {"this_property": ["r²SCAN single point (12 atoms, 288 k-points, spin-polarised): 22 s on 4 vCPUs (Intel Xeon).", "NumPy and SciPy, dipolar sum over the spin density: 5 s on 4 vCPUs (Intel Xeon).", "r²SCAN single point with force-theorem magnetic anisotropy, continued from the converged state (12 atoms, 288 k-points, 2,304-point k-mesh for the non-self-consistent bands, spin-polarised): 3.1 min on 4 vCPUs (Intel Xeon).", "Together these used 14 vCPU-minutes."]}}